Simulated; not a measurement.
{"formula": "BaBeUN3", "space_group": "P2_1/m", "property": "relaxed structure and formation energy", "method": {"name": "r²SCAN", "program": "dft", "known_error": "On compounds of Pa to Cm in our tests, with or without rVV10, it missed over 50 measured formation enthalpies by 0.07 to 0.08 eV per atom and 147 volumes by 2.2% on average. Its competing phases and elements may have used any of our builds. Put on one zero, their energies agreed within 0.13 meV per atom in nine of ten, but about one magnetic run in fifty ended in another state."}, "notes": ["A learned potential took the relaxation's first steps, and DFT finished it. No distortion of lower symmetry was looked for, except any that an order of spins or orbitals brings, so the crystal may be unstable against one.", "The values with spin–orbit coupling rest on a further run, with no atom moved and the spins started along c. All the others leave it out. With Pa to Cm we haven't tested the coupling's effect on the formation energy against measurement, and it can differ much between functionals and between programs.", "The hull is built from a list of measured and predicted phases of these elements, in the same method. Most of those were relaxed by a learned potential and then loosely by DFT, which in a few left the potential's cell as it was.", "In our tests the cohesive energies of Th to Cm missed by up to 1 eV per atom.", "A label such as N1 counts that element's sites, in the structure's order.", "The formation energy is relative to bcc Ba, hcp Be, α-U and N₂ molecules.", "Our list of phases has no other structure of this formula, so none was compared.", "A partly filled 5f shell has several states in r²SCAN, and a calculation can end in one that is up to 0.1 eV per atom above the lowest, with another gap and another ranking of the magnetic orders. In our tests against measurement, r²SCAN bound U₂N₃ too strongly, by 0.12 to 0.15 eV per atom, though it had UN's formation energy right.", "The moments on uranium are the spins alone, without the orbital moment, which opposes the spin and is usually as large or larger. The real moments on uranium, and their order, may be quite different, or they may vanish.", "Uranium has no stable isotope, so this crystal is radioactive.", "Its gap is called direct or indirect in the zone of the magnetic cell, which is twice as large as the crystal's primitive cell and folds its bands. r²SCAN puts the filled 5f levels of uranium too high and the empty ones too low, so the real gap may be much wider than r²SCAN's.", "With spin–orbit coupling a gap in r²SCAN is usually too narrow, so it needn't be nearer the real one than the gap without.", "r²SCAN can choose the wrong magnetic order, or give one to a crystal that really has none."], "structure": {"cell": {"a": 7.421, "b": 3.488, "c": 7.604, "beta": 107}, "sites": [["Ba", "2e", 0.2455, 0.25, 0.1996], ["Be", "2e", 0.6012, 0.25, 0.0664], ["U", "2e", 0.169, 0.25, 0.6745], ["N", "2e", 0.4659, 0.25, 0.8478], ["N", "2e", 0.8409, 0.25, 0.1371], ["N", "2e", 0.8551, 0.25, 0.5292]], "relaxed_in": "r²SCAN", "before_relaxation": {"source": "a calculated one from the Alexandria database", "space_group": "P2_1/m", "cell": {"a": 7.465, "b": 3.49, "c": 7.639, "beta": 107.44}, "sites": [["Ba", "2e", 0.245, 0.25, 0.2004], ["Be", "2e", 0.6017, 0.25, 0.0673], ["U", "2e", 0.1679, 0.25, 0.675], ["N", "2e", 0.4631, 0.25, 0.8478], ["N", "2e", 0.8414, 0.25, 0.1373], ["N", "2e", 0.8579, 0.25, 0.5285]]}}, "values": {"formation_energy_eV_per_atom": -1.369, "energy_above_hull_meV_per_atom": 14, "cohesive_energy_eV_per_atom": 5.65, "band_gap_eV": 0.77, "gap_is_direct": false, "least_direct_gap_eV": 0.83, "density_g_per_cm3": 7.52, "volume_Å3_per_atom": 15.69, "magnetic_order": "antiferromagnetic", "kind_of_order_is_decided_in_this_method": true, "net_moment_μB_per_formula_unit": 0.0, "formation_energy_with_spin_orbit_eV_per_atom": -1.395, "band_gap_with_spin_orbit_eV": 0.65, "dimensions_of_bonding": 3, "is_polar": false, "nearest_neighbours_Å": {"Be–N": 1.67, "U–N": 2.21, "Ba–N": 2.87}, "neighbours": {"Ba": "7 N at 2.87 to 3.01 Å [1 more N at 3.52 Å]", "Be": "4 N (1 at 1.67, 1 at 1.70 and 2 at 1.98 Å, the nearest two 126° apart) [BeN₄, with angles of 101, 104, 124 and 126°]", "U": "6 N (1 at 2.21, 3 at 2.27 and 2 at 2.30 Å), 2 Be at 2.81 Å and 4 U (2 at 3.49 and 2 at 3.53 Å) [UN₆ octahedron, angles 79 to 106°]", "N1": "3 Be (1 at 1.67 and 2 at 1.98 Å), 1 U at 2.21 Å and 2 Ba at 2.87 Å", "N2": "1 Be at 1.70 Å, 2 U at 2.27 Å and 3 Ba (1 at 2.90 and 2 at 3.01 Å)", "N3": "3 U (1 at 2.27 and 2 at 2.30 Å) and 2 Ba at 2.96 Å"}, "shortest_distances_of_other_pairs_Å": {"Be–Be": 2.33, "Ba–Be": 3.09, "Ba–Ba": 3.49, "Ba–U": 3.82}, "lowest_mixture_of_other_formulas": [{"formula": "BaU2N4", "space_group": "Fd-3m", "share_of_atoms": 0.583, "formation_energy_eV_per_atom": -1.552, "structure_is_by_analogy": true}, {"formula": "BaBe2N2", "space_group": "I4/mcm", "share_of_atoms": 0.417, "formation_energy_eV_per_atom": -1.147, "structure_is_from": "the Materials Project"}], "energy_above_that_mixture_meV_per_atom": 14}, "notes_on_the_results": {"notes": ["Through its 7 N, Ba shares faces with 2 Ba, edges with 2 Ba, 3 Be and 4 U, and corners with 3 Be and 6 U. Through its 4 N, Be shares edges with 3 Ba, 2 Be and 2 U, and corners with 3 Ba, 2 Be (Be–N–Be 124°) and 1 U. Through its 6 N, U shares edges with 4 Ba, 2 Be and 4 U, and corners with 6 Ba and 1 Be."]}, "run_times": {"relaxation_and_ground_state": ["The learned potential PET-OMat, first guess at the structure, which DFT may not use (12 atoms): 7 s on 4 vCPUs (AMD EPYC).", "r²SCAN single point, 8 runs (12 atoms): from 17 s (48 k-points, spin-polarised) to 36 s (100 k-points, spin-polarised, light settings) on 4 vCPUs (Intel Xeon), summing to 3.2 min.", "r²SCAN single point, 12 runs (spin-polarised): from 6 s to 34 s (both of those: 24 atoms, 50 k-points, light settings) on 16 vCPUs, summing to 3.2 min.", "r²SCAN relaxation (12 atoms, 100 k-points, spin-polarised, 8 steps): 1.8 min on 16 vCPUs (Intel Xeon).", "r²SCAN single point with band energies, 4 runs (24 atoms, spin-polarised): from 9 s (36 k-points, bands at 15 k-points) to 61 s (120 k-points, bands at 189 k-points) on 16 vCPUs, summing to 1.9 min.", "r²SCAN+SOC single point with band energies, 2 runs (24 atoms, 36 k-points): 28 s (bands at 15 k-points) and 29 s (with a search for the band edges over many further k-points) on 16 vCPUs (AMD EPYC).", "Together these used 2.3 vCPU-hours."]}}